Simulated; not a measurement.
{"formula": "K3Na2BiF9", "space_group": "P-3m1", "property": "Bader charges", "method": {"name": "r²SCAN, with Bader's analysis of the density", "program": "our DFT code", "known_error": "In our tests on over 100 crystals, our DFT code's and VASP's mean charges of an element differed by 0.01 e in the median, and by about 0.3 e at most, in perchlorates, where our DFT code's match a calculation with all the electrons."}, "notes": ["Sites are numbered by element in the order of the structure's list, and are given only where an element's atoms differ by 0.05 e or more.", "A Bader charge is not an oxidation state: in a salt it's usually smaller, and in an alloy it also counts how the atoms share the space.", "Our own script averages the atoms' charges, and gives any maximum of the density on a bond between two like atoms of a non-metal or metalloid to those atoms.", "The values leave out spin–orbit coupling.", "The remaining notes are on the crystal's structure and ground state.", "r²SCAN can choose the wrong magnetic order, or give one to a crystal that really has none."], "caution": "The crystal's structure or ground state is in some doubt; see the notes after the results.", "structure": {"cell": {"a": 6.105, "c": 7.897}, "sites": [["K", "1a", 0, 0, 0], ["K", "2d", "1/3", "2/3", 0.2368], ["Na", "2d", "1/3", "2/3", 0.8378], ["Bi", "1b", 0, 0, 0.5], ["F", "3e", 0.5, 0, 0], ["F", "6i", 0.1602, 0.8398, 0.6633]], "relaxed_in": "r²SCAN", "starting_structure": "a calculated one from the Alexandria database"}, "values": {"mean_charges_e": {"K": 0.9, "Na": 0.9, "Bi": 2.53, "F": -0.78}, "charges_of_unlike_sites_e": {"F1": -0.87, "F2": -0.73}, "mean_basin_volumes_Å3": {"K": 21.1, "Na": 7.5, "Bi": 14.6, "F": 17.6}}, "ground_state": {"method": "r²SCAN", "program": "our DFT code", "energy_above_hull_meV_per_atom": 83, "magnetic_order": "ferromagnetic", "kind_of_order_is_decided_in_this_method": false}, "notes_on_the_results": {"notes": ["The remaining notes are on the crystal's structure and ground state.", "The magnetic order is undecided, since a rougher run with opposed spins, which are slight within the atomic spheres, ended near or below parallel spins and wasn't followed up.", "In r²SCAN, a gap as narrow as this crystal's is often half the real one, or less.", "By the formula's charges, its Bi has a partly filled s shell, so in the real crystal those ions may split into two valences, and have no moments. In our tests the lowest forms of BaBiO₃, SrBiO₃ and BiO₂ had two Bi sites and no moments."]}, "run_times": {"this_property": ["Our DFT code, r²SCAN single point with Bader charges (15 atoms, 144 k-points, spin-polarised): 65 s on 4 vCPUs (Intel Xeon)."]}}